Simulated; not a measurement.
{"property": "core-level binding energies and their shifts (XPS)", "surface": "hydroxylated wurtzite ZnO(0001), with 5.6 bridging OH per nm²", "species": "CO (carbon monoxide), adsorbed whole. Its C is bonded to 1 O and 1 Zn of the surface; its O is bonded to 1 Zn of the surface. It accepts 1 hydrogen bond. Within the slab 5 Zn–O and 1 O–H bonds opened and 1 O–H bond formed.", "structure_from": "r²SCAN+rVV10 in our DFT code relaxed it, after a search with a learned potential. It's the lowest structure found in which the adsorbate stays whole, and its reactions, which may lead lower, weren't searched for. In that functional it lies at -0.89 eV from the clean slab and the free adsorbate.", "series": ["Core levels after adsorption of light diatomic gases on hydroxylated wurtzite ZnO(0001), with 5.6 bridging OH per nm², changing the molecule", "Core levels after adsorption of CO on hydroxylated (0001) faces of semiconductors, changing the compound", "Core levels after adsorption of CO on hydroxylated crystalline oxides, changing the oxide"], "slab": "The slab was cut from the bulk crystal, with 4 bilayers, of which the lowest 2 are held. It has one OH for every two top Zn, at places that were sought with the learned potential PET-MAD and ranked in r²SCAN+rVV10. Its back has H on half of the O, which fills its bands. Here its cell has 12 H, 55 O, 48 Zn and C in all, on 1.08 nm², which makes 0.92 of the added species per nm². The slab is undoped, so the field of the crystal's spontaneous polarisation isn't screened by carriers.", "definition": "A binding energy is the energy that takes one electron out of that atom's core shell, with the other electrons relaxed and the nuclei held, as in the main line of an X-ray photoelectron spectrum (XPS). It counts from the clean face's vacuum level, with the substrate's own lines held where they are on the clean face, as spectra are aligned in practice. A measured spectrum counts from the sample's Fermi level, and so lies several eV lower, so it's the distances between the lines here, the substrate's included, that compare with one. A shift is this line less the other, so that a positive one is a higher binding energy. Its initial-state part is the change in the depth of the shell's Kohn–Sham level without a hole, and its final-state part is the rest, which is negative where the hole is better screened. Satellites, multiplets and vibrations are left out.", "method": "Plane-wave PAW DFT in VASP 6.6.1, in r²SCAN, HSE06 and PBEsol, all on that one structure, with a cutoff of 450 eV, real-space projectors, Gaussian smearing of 0.05 eV, the Γ point, and the Coulomb kernel cut off across the vacuum. The PAW files are H, O, Zn and C. Each energy is the difference of two self-consistent total energies, with and without the hole (ΔSCF). The hole is spherical and has no spin, and the rest of the core is frozen. The runs have no spin. The electron leaves the slab. Our own classical correction turns the thin slab, with a hole in every cell, into a thick solid with one hole. It treats the hole as a charge in a layered dielectric (after Komsa and Pasquarello, Phys. Rev. Lett. 110, 095505, 2013), whose permittivity is the slab's own answer to a field in r²SCAN. With a hole the bands' fillings are held, with few or no empty bands, so VASP's warnings of too few bands and of their order are expected. The energy is minimised until a step gains under 3 meV, or for at most 16 steps (twice, if those still gain over 30), in PBEsol from the ground state's orbitals, and then in each other functional from the last one's. That aims at the state which grows out of the ground state, though where the hole pulls an empty level down, electrons can drift into it. Charges are Bader's, from critic2, and count the hole's own. They're only a rough guide to a shift, since a hole makes its atom's basin swell, and the border between two atoms of one element moves easily. So a species' gain of Bader electrons overstates what the hole draws from the slab, most of all where its atom is bonded to the surface. A bond here is a distance within about 0.4 Å of the sum of two covalent radii.", "scale": "The calculation gives only differences, so each functional is made to match one measured line of each element, which no shift depends on: O 1s at 539.9 eV in H2O gas (as given by Ozaki et al., 2016); C 1s at 290.84 eV in CH4 gas (as given by Wang and Chong, 2025); Zn 2p3/2 at 1021.8 eV from the Fermi level in zinc (as given by the X-Ray Data Booklet), with HSE06 made to match r²SCAN on ZnMe2 gas instead. ", "known_errors": "Our lab check was on OH, water and small molecules on oxides, half of them on TiO₂. r²SCAN missed 14 measured shifts between two lines of one element in one sample by 0.30 eV on average, or 11% of their mean size (HSE06 by 0.31 eV and PBEsol by 0.29 eV), and by 1.1 at most, and had the right sign in 14 of the 14 of 0.2 eV or more. It missed 4 distances between lines of unlike elements by 0.34 eV on average, or 0.16% (HSE06 by 0.26 eV and PBEsol by 0.53 eV), and by 0.5 at most. That met our own marks. The scale of Zn is set in a metallic crystal, and carries over to other materials less well. On such scales r²SCAN's binding energies of gases were off from measurements by -0.1 to +0.1 eV for Sn, -1.2 to -0.3 eV for Ti, -1.1 to -0.3 eV for Cr, +0.3 to +0.4 eV for Fe and +0.2 to +0.9 eV for Co (at most 0.3%), and no other element was tested. A distance between such a line and another element's has that error too, and shifts between like compounds should be surer. On the molecules by which we chose the PAW files, r²SCAN's shifts differed on average from those of all-electron PySCF, whose whole core relaxes, by 0.03 eV for O (2%; 8 molecules; 0.05 eV in the final-state part alone), 0.05 eV for C (1%; 10 molecules; 0.03 eV in the final-state part alone) and 0.14 eV for Zn (6%; 3 molecules; 0.29 eV in the final-state part alone). In tests on a few insulators and semiconductors, a line moved by 0.03 eV on average and 0.16 at most with the holes twice as far apart, at the same coverage (21 holes, in PBEsol); by 0.03 eV on average and 0.10 at most with a thicker slab (9 holes, in PBEsol); by 0.01 eV on average and 0.08 at most with a finer k-mesh (15 holes, in PBEsol); by 0.03 eV on average and 0.13 at most with a cutoff of 600 eV and exact projectors (9 holes, in r²SCAN). Between our thin slabs of one compound, the distance of the substrate's own lines from each other varies by up to about 0.4 eV (0.7 in SrTiO₃). No shift of a surface species from a free molecule was checked against measurements, and such a one also has the error of the face's vacuum level. The lines are for this coverage, and include the field of the species in the other cells. In three PBEsol tests outside metals, a quarter of the coverage moved a line by 0.14 to 0.37 eV, or 14 to 27% of the species' change to the vacuum level. A line also depends on its structure: bonds 0.02 Å shorter moved one molecule's Hf 4f by 0.22 eV.", "not_calculated": "The lines of 2 further sorts of atom in or beside the species.", "substrate": {"about": "Its own lines are of a hole on one atom near the clean slab's middle, which is only 5 Å under its outermost atoms, moved by their initial-state shifts to the mean of that element's atoms there.", "doubt": "This polar slab has a field of its own, which tilted the inner levels by about 0.14 eV a bilayer in a PBEsol test of one ending. That lowers the top's lines against the substrate's own by roughly 0.2 eV, which isn't taken out, and can be most of a shift.", "binding_energy_eV": {"Zn 2p3/2": {"r²SCAN": 1024.07, "HSE06": 1024.06, "PBEsol": 1024.09}, "O 1s": {"r²SCAN": 533.28, "HSE06": 533.11, "PBEsol": 533.52}}, "standard_deviation_of_those_atoms'_levels_in_r²SCAN_eV": {"Zn": 0.13, "O": 0.07}, "electronic_permittivity_in_the_slab's_middle_in_r²SCAN": 4.8, "change_of_the_vacuum_level_from_the_clean_face's_in_r²SCAN_eV": 1.19}, "lines": [{"line": "O 1s", "atom": "O1", "which_is": "O in CO, bonded to C, and to Zn of the surface", "atoms_like_it_with_itself": 1, "bond_lengths_ang": {"C": [1.26], "surface Zn": [2.07]}, "hydrogen_bonds": ["accepted from O, 2.06 Å from the H"], "height_over_the_clean_face's_outermost_heavy_atom_ang": 0.6, "binding_energy_eV": {"r²SCAN": 534.31, "HSE06": 534.15, "PBEsol": 534.55}, "shifts": [{"from": "the substrate's own line", "eV": {"r²SCAN": 1.03, "HSE06": 1.03, "PBEsol": 1.03}, "initial-state_part_in_r²SCAN_eV": 0.31, "final-state_part_in_r²SCAN_eV": 0.72}, {"from": "free CO's O bonded to C", "eV": {"r²SCAN": -8.34, "HSE06": -8.46, "PBEsol": -8.19}, "initial-state_part_in_r²SCAN_eV": -4.57, "final-state_part_in_r²SCAN_eV": -3.77}], "in_r²SCAN": {"bader_charge_without_and_with_the_hole_e": [-1.26, -0.75], "species'_gain_of_bader_electrons_with_the_hole": 0.52, "correction_for_the_hole's_images_already_included_eV": 2.96}}, {"line": "C 1s", "atom": "C2", "which_is": "C in CO, bonded to O, and to O and Zn of the surface", "atoms_like_it_with_itself": 1, "bond_lengths_ang": {"O": [1.26], "surface O": [1.3], "surface Zn": [2.08]}, "height_over_the_clean_face's_outermost_heavy_atom_ang": 0.4, "binding_energy_eV": {"r²SCAN": 289.99, "HSE06": 290.13, "PBEsol": 290.11}, "shifts": [{"from": "free CO's C bonded to O", "eV": {"r²SCAN": -6.35, "HSE06": -6.38, "PBEsol": -6.27}, "initial-state_part_in_r²SCAN_eV": -1.6, "final-state_part_in_r²SCAN_eV": -4.75}], "in_r²SCAN": {"bader_charge_without_and_with_the_hole_e": [1.29, 0.45], "species'_gain_of_bader_electrons_with_the_hole": 1.18, "correction_for_the_hole's_images_already_included_eV": 2.9}}, {"line": "Zn 2p3/2", "atom": "Zn3", "which_is": "surface Zn bonded to 3 O, and to O of the species", "atoms_like_it_with_itself": 1, "bond_lengths_ang": {"O": [1.96, 1.96, 2.01], "species O": [2.07]}, "height_over_the_clean_face's_outermost_heavy_atom_ang": -1.3, "binding_energy_eV": {"r²SCAN": 1024.47, "HSE06": 1024.45, "PBEsol": 1024.49}, "shifts": [{"from": "the substrate's own line", "eV": {"r²SCAN": 0.4, "HSE06": 0.39, "PBEsol": 0.4}, "initial-state_part_in_r²SCAN_eV": 0.21, "final-state_part_in_r²SCAN_eV": 0.19}], "in_r²SCAN": {"bader_charge_without_and_with_the_hole_e": [1.3, 1.88], "correction_for_the_hole's_images_already_included_eV": 2.76}}, {"line": "O 1s", "atom": "O4", "which_is": "surface O bonded to Zn, and to C of the species", "atoms_like_it_with_itself": 1, "bond_lengths_ang": {"Zn": [2.11], "species C": [1.3]}, "hydrogen_bonds": ["accepted from O, 1.53 Å from the H"], "height_over_the_clean_face's_outermost_heavy_atom_ang": 0.6, "binding_energy_eV": {"r²SCAN": 534.42, "HSE06": 534.27, "PBEsol": 534.66}, "shifts": [{"from": "the substrate's own line", "eV": {"r²SCAN": 1.14, "HSE06": 1.16, "PBEsol": 1.14}, "initial-state_part_in_r²SCAN_eV": 0.5, "final-state_part_in_r²SCAN_eV": 0.64}], "in_r²SCAN": {"bader_charge_without_and_with_the_hole_e": [-1.25, -0.75], "correction_for_the_hole's_images_already_included_eV": 2.96}}, {"line": "O 1s", "atom": "O5", "which_is": "surface O bonded to 2 H and Zn", "atoms_like_it_with_itself": 1, "bond_lengths_ang": {"H": [0.96, 1.03], "Zn": [2.07]}, "hydrogen_bonds": ["donated to O, 1.53 Å from the H"], "height_over_the_clean_face's_outermost_heavy_atom_ang": 0.6, "binding_energy_eV": {"r²SCAN": 536.67, "HSE06": 536.62, "PBEsol": 536.65}, "shifts": [{"from": "the substrate's own line", "eV": {"r²SCAN": 3.4, "HSE06": 3.5, "PBEsol": 3.12}, "initial-state_part_in_r²SCAN_eV": 1.48, "final-state_part_in_r²SCAN_eV": 1.92}], "in_r²SCAN": {"bader_charge_without_and_with_the_hole_e": [-1.31, -0.82], "correction_for_the_hole's_images_already_included_eV": 3.03}}, {"line": "Zn 2p3/2", "atom": "Zn6", "which_is": "surface Zn bonded to 3 O, and to C of the species", "atoms_like_it_with_itself": 1, "bond_lengths_ang": {"O": [1.96, 2.01, 2.05], "species C": [2.08]}, "height_over_the_clean_face's_outermost_heavy_atom_ang": -1.1, "binding_energy_eV": {"r²SCAN": 1024.18, "HSE06": 1024.15, "PBEsol": 1024.23}, "shifts": [{"from": "the substrate's own line", "eV": {"r²SCAN": 0.11, "HSE06": 0.09, "PBEsol": 0.14}, "initial-state_part_in_r²SCAN_eV": 0.52, "final-state_part_in_r²SCAN_eV": -0.41}], "in_r²SCAN": {"bader_charge_without_and_with_the_hole_e": [1.11, 1.64], "correction_for_the_hole's_images_already_included_eV": 2.79}}], "agreement_of_the_functionals": {"shifts_whose_sign_they_agree_on": 6, "shifts_whose_sign_they_disagree_on": 0, "other_shifts_within_0.1_eV_of_zero_in_one_or_more": 1, "their_mean_span": "0.12 eV, or 4% of the shifts' mean size"}, "clean_face's_top_atoms'_binding_energies_in_r²SCAN_eV": ["O bonded to H and 3 Zn, 0.0 Å deep: 534.63", "Zn bonded to 5 O, 1.1 Å deep: 1024.53", "Zn bonded to 4 O, 1.4 Å deep: 1024.38", "O bonded to 4 Zn, 1.7 Å deep: 533.29", "O bonded to 4 Zn, 2.1 Å deep: 533.06"], "structure": {"about": "In Å, with z along the outward normal. The atoms with lines are numbered, and the rest of the species and the slab's nearest atoms follow.", "cell_ang": [[11.174, 0.0, 0.0], [-5.587, 9.677, 0.0], [0.0, 0.0, 22.0]], "atoms": ["O1 0.00 0.00 0.00", "C2 -0.72 -1.02 -0.21", "Zn3 0.51 0.72 -1.87", "O4 -0.22 -2.20 0.04", "O5 -2.01 -4.02 0.02", "Zn6 -2.19 -0.94 -1.68", "H -2.77 -3.78 0.56", "H -1.32 -3.27 0.12", "O -4.06 -0.99 -2.30", "O 1.51 2.35 -2.28", "O -1.32 0.64 -2.58", "O 1.51 -0.94 -2.38", "O -1.33 -2.55 -2.58", "H -0.60 1.97 0.10", "Zn -2.34 -4.11 -2.02", "Zn 0.51 -2.57 -1.91", "O -0.89 2.73 -0.41", "Zn 1.48 2.31 -4.31", "Zn -2.15 2.28 -1.87", "O 0.58 0.69 -5.03", "Zn 1.49 -0.94 -4.39", "O -1.35 -5.67 -2.62", "Zn -4.08 -0.96 -4.29", "Zn -1.34 0.66 -4.51", "Zn -5.32 -5.74 -1.64", "O -4.23 -4.17 -2.37", "Zn 3.42 -0.88 -1.95", "Zn 3.43 2.37 -1.91", "H 4.94 2.60 0.35", "Zn -1.35 -2.54 -4.52"]}, "run_times": ["the ground state of a slab in VASP, in PBEsol and then r²SCAN and then HSE06, with its answer to a field (116 atoms): 2,119 s on 16 vCPUs (AMD EPYC).", "a core hole of a slab in VASP, in PBEsol and then r²SCAN and then HSE06, 6 runs (116 atoms): 1,085 to 1,827 s each on 16 vCPUs (AMD EPYC, Intel Xeon)."]}